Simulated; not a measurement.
{"formula": "BaIr3Sn2", "space_group": "P6/mmm", "property": "relaxed structure and formation energy", "method": {"name": "r²SCAN", "program": "our DFT code", "known_error": "On alloys and other crystals with few anions or none in our tests, it missed measured formation enthalpies by 0.05 eV per atom and volumes by 1.5% on average. Its competing phases and elements may have used any of our builds. Put on one zero, their energies agreed within 0.13 meV per atom in nine of ten, but about one magnetic run in fifty ended in another state."}, "notes": ["A learned potential took the relaxation's first steps, and DFT finished it. No distortion of lower symmetry was looked for, except any that an order of spins or orbitals brings, so the crystal may be unstable against one.", "The values with spin–orbit coupling rest on a further run, with no atom moved. All the others leave it out. In our tests on six compounds, our DFT code and VASP differed by 0.01 eV per atom on average in the coupling's effect on the formation energy.", "The hull is built from a list of measured and predicted phases of these elements, in the same method. Most of those were relaxed by a learned potential and then loosely by DFT, which in a few left the potential's cell as it was.", "In our tests the cohesive energies of 22 transition metals missed by 0.4 eV per atom on average, and a compound carries its elements' errors in proportion.", "The states at the Fermi level are averaged over about 0.1 eV.", "The formation energy is relative to bcc Ba, fcc Ir and grey Sn.", "Our list of phases has no other structure of this formula, so none was compared.", "r²SCAN puts grey tin, the reference for Sn, about 0.1 eV per atom too far below white tin, the metal (against the real difference in Mehl et al., arXiv:2010.07168). So a metal's formation energy can be about 0.1 eV too high for each Sn atom, as our fit to measured intermetallics also finds, with a wide scatter. That changes its energy above the hull only where elemental Sn is a competing phase."], "structure": {"cell": {"a": 5.978, "c": 4.075}, "sites": [["Ba", "1a", 0, 0, 0], ["Ir", "3g", 0.5, 0, 0.5], ["Sn", "2c", "1/3", "2/3", 0]], "relaxed_in": "r²SCAN", "before_relaxation": {"source": "a calculated one from the Alexandria database", "space_group": "P6/mmm", "cell": {"a": 6.026, "c": 4.111}, "sites": [["Ba", "1a", 0, 0, 0], ["Ir", "3g", 0.5, 0, 0.5], ["Sn", "2c", "1/3", "2/3", 0]]}}, "values": {"formation_energy_eV_per_atom": -0.326, "energy_above_hull_meV_per_atom": 89, "cohesive_energy_eV_per_atom": 5.31, "band_gap_eV": 0.0, "states_at_fermi_level_per_eV_per_atom": 0.31, "unenhanced_sommerfeld_coefficient_mJ_per_K2_per_mol_of_atoms": 0.74, "density_g_per_cm3": 12.52, "volume_Å3_per_atom": 21.02, "magnetic_order": "none", "formation_energy_with_spin_orbit_eV_per_atom": -0.3, "band_gap_with_spin_orbit_eV": 0.0, "states_at_fermi_level_with_spin_orbit_per_eV_per_atom": 0.35, "dimensions_of_bonding": 3, "is_polar": false, "nearest_neighbours_Å": {"Ir–Sn": 2.67, "Ba–Sn": 3.45}, "neighbours": {"Ba": "6 Sn at 3.45 Å, 12 Ir at 3.62 Å and 2 Ba at 4.08 Å", "Ir": "4 Sn at 2.67 Å, 4 Ir at 2.99 Å and 4 Ba at 3.62 Å", "Sn": "6 Ir at 2.67 Å, 3 Ba at 3.45 Å and 3 Sn at 3.45 Å"}, "lowest_mixture_of_other_formulas": [{"formula": "Ba2Ir4Sn5", "space_group": "Cmcm", "share_of_atoms": 0.733, "formation_energy_eV_per_atom": -0.516, "structure_is_by_analogy": true}, {"formula": "Ir", "share_of_atoms": 0.167}, {"formula": "BaIr2", "space_group": "P4_332", "share_of_atoms": 0.1, "formation_energy_eV_per_atom": -0.362, "structure_is_by_analogy": true}], "energy_above_that_mixture_meV_per_atom": 89}, "notes_on_the_results": {"notes": ["No lower state came from starting with parallel spins."]}, "run_times": {"relaxation_and_ground_state": ["The learned potential PET-MAD, first guess at the structure, which DFT may not use (6 atoms): 9 s on 4 vCPUs (AMD EPYC).", "Our DFT code, r²SCAN single point, 5 runs (6 atoms): from 12 s (324 k-points, light settings) to 23 s (972 k-points) on 4 vCPUs (Intel Xeon), summing to 75 s.", "Our DFT code, r²SCAN relaxation (6 atoms, 441 k-points, 4 steps): 12 s on 4 vCPUs (Intel Xeon).", "Our DFT code, r²SCAN relaxation (6 atoms, 972 k-points, 4 steps): 15 s on 16 vCPUs (Intel Xeon).", "Our DFT code, r²SCAN single point with band energies (6 atoms, 490 k-points, bands at 164 k-points): 17 s on 4 vCPUs (Intel Xeon).", "Our DFT code, r²SCAN single point with density of states (6 atoms, 175 k-points, 1,400-point k-mesh for the density of states): 13 s on 4 vCPUs (Intel Xeon).", "Our DFT code, r²SCAN+SOC single point with density of states (6 atoms, 175 k-points, 1,400-point k-mesh for the density of states): 11 s on 16 vCPUs (AMD EPYC).", "Together these used 15 vCPU-minutes."]}}